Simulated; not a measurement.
{"formula": "LaAg7Ga5", "space_group": "Imm2", "property": "relaxed structure and formation energy", "method": {"name": "r²SCAN", "program": "dft", "known_error": "On alloys and other crystals with few anions or none in our tests, it missed measured formation enthalpies by 0.05 eV per atom and volumes by 1.5% on average. Its competing phases and elements may have used any of our builds. Put on one zero, their energies agreed within 0.13 meV per atom in nine of ten, but about one magnetic run in fifty ended in another state."}, "notes": ["A learned potential took the relaxation's first steps, and DFT finished it. No distortion of lower symmetry was looked for, except any that an order of spins or orbitals brings, so the crystal may be unstable against one.", "The hull is built from a list of measured and predicted phases of these elements, in the same method. Most of those were relaxed by a learned potential and then loosely by DFT, which in a few left the potential's cell as it was.", "In our tests the cohesive energies of 22 transition metals missed by 0.4 eV per atom on average, and a compound carries its elements' errors in proportion.", "The states at the Fermi level are averaged over about 0.1 eV.", "A label such as Ag1 counts that element's sites, in the structure's order.", "The formation energy is relative to double hcp La, fcc Ag and α-Ga.", "Our list of phases has no other structure of this formula, so none was compared."], "structure": {"cell": {"a": 5.3, "b": 9.469, "c": 9.357}, "sites": [["La", "2a", 0, 0, 0], ["Ag", "2a", 0, 0, 0.3434], ["Ag", "2a", 0, 0, 0.644], ["Ag", "2b", 0, 0.5, 0.2772], ["Ag", "4d", 0, 0.283, 0.4992], ["Ag", "4d", 0, 0.3515, 0.9936], ["Ga", "2b", 0, 0.5, 0.7171], ["Ga", "8e", 0.2485, 0.2535, 0.2478]], "relaxed_in": "r²SCAN", "before_relaxation": {"source": "a calculated one from the Alexandria database", "space_group": "Imm2", "cell": {"a": 5.435, "b": 9.489, "c": 9.414}, "sites": [["La", "2a", 0, 0, 0], ["Ag", "2a", 0, 0, 0.3432], ["Ag", "2a", 0, 0, 0.6479], ["Ag", "2b", 0, 0.5, 0.2799], ["Ag", "4d", 0, 0.2851, 0.5026], ["Ag", "4d", 0, 0.3495, 0.9958], ["Ga", "2b", 0, 0.5, 0.7202], ["Ga", "8e", 0.2478, 0.2527, 0.2507]]}}, "values": {"formation_energy_eV_per_atom": -0.164, "energy_above_hull_meV_per_atom": 66, "cohesive_energy_eV_per_atom": 3.1, "band_gap_eV": 0.0, "states_at_fermi_level_per_eV_per_atom": 0.3, "unenhanced_sommerfeld_coefficient_mJ_per_K2_per_mol_of_atoms": 0.72, "density_g_per_cm3": 8.79, "volume_Å3_per_atom": 18.06, "magnetic_order": "none", "dimensions_of_bonding": 3, "is_polar": true, "nearest_neighbours_Å": {"Ga–Ga": 2.63, "Ag–Ga": 2.69, "Ag–Ag": 2.81, "La–Ag": 3.21}, "neighbours": {"La": "10 Ag at 3.21 to 3.37 Å and 10 Ga (2 at 3.34, 4 at 3.58 and 4 at 3.59 Å)", "Ag1": "7 Ag (1 at 2.81, 2 at 3.05 and 4 at 3.31 Å), 6 Ga (4 at 2.88 and 2 at 2.90 Å) and 1 La at 3.21 Å", "Ag2": "9 Ag at 2.81 to 3.31 Å, 4 Ga at 2.86 Å and 1 La at 3.33 Å", "Ag3": "4 Ga at 2.69 Å, 6 Ag (2 at 2.92, 2 at 2.93 and 2 at 3.00 Å) and 2 La at 3.37 Å [distorted icosahedron]", "Ag4": "5 Ga (2 at 2.70, 2 at 2.71 and 1 at 2.90 Å), 5 Ag at 2.92 to 3.05 Å and 2 La at 3.35 Å [distorted icosahedron]", "Ag5": "8 Ag at 2.81 to 3.31 Å, 5 Ga (2 at 2.84, 2 at 2.87 and 1 at 2.94 Å) and 1 La at 3.33 Å", "Ga1": "4 Ga at 2.76 Å, 6 Ag (4 at 2.90 and 2 at 2.94 Å) and 2 La at 3.34 Å [distorted icosahedron]", "Ga2": "3 Ga (1 at 2.63, 1 at 2.67 and 1 at 2.76 Å), 7 Ag at 2.69 to 2.88 Å and 2 La at 3.58 and 3.59 Å [icosahedron]"}, "lowest_mixture_of_other_formulas": [{"formula": "Ag7Ga2", "space_group": "P-62m", "share_of_atoms": 0.593, "formation_energy_eV_per_atom": -0.014, "structure_is_by_analogy": true}, {"formula": "LaAgGa3", "space_group": "I-4m2", "share_of_atoms": 0.348, "formation_energy_eV_per_atom": -0.572, "structure_is_by_analogy": true}, {"formula": "LaAgGa6", "space_group": "P4/mmm", "share_of_atoms": 0.059, "formation_energy_eV_per_atom": -0.379, "structure_is_from": "Alexandria"}], "energy_above_that_mixture_meV_per_atom": 66}, "notes_on_the_results": {"notes": ["No lower state came from starting with parallel spins."]}, "run_times": {"relaxation_and_ground_state": ["The learned potential PET-MAD, first guess at the structure, which DFT may not use (13 atoms): 10 s on 4 vCPUs (AMD EPYC).", "r²SCAN single point, 4 runs (13 atoms): from 27 s (160 k-points, light settings) to 57 s (160 k-points, spin-polarised, light settings) on 4 vCPUs (Intel Xeon), summing to 2.8 min.", "r²SCAN single point (13 atoms, 384 k-points): 29 s on 16 vCPUs (Intel Xeon).", "r²SCAN relaxation, 2 runs (13 atoms): 12 s (160 k-points, 5 steps) and 40 s (384 k-points, 4 steps) on 16 vCPUs.", "r²SCAN single point with band energies (13 atoms, 180 k-points, bands at 204 k-points): 42 s on 16 vCPUs (Intel Xeon).", "Together these used 45 vCPU-minutes."]}}